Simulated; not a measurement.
{"formula": "La6CrO12", "space_group": "R-3", "property": "spin–orbit splittings at the band edges", "method": {"name": "r²SCAN with spin–orbit coupling", "program": "dft", "known_error": "In our tests on 11 semiconductors with no atom heavier than tellurium, r²SCAN's split-off energies were typically 5% under the measured ones (in Carrier and Wei, arXiv:cond-mat/0403409), while its gaps are usually too narrow, and its spin splittings have had only one test against measurement (Sakano et al., arXiv:1205.3005)."}, "notes": ["The bands, and so the gap, were made self-consistent with spin–orbit coupling, with no atom moved.", "The crystal has an inversion, which with time reversal keeps every level twofold, so no band's spins are split.", "Coordinates of k are in the reciprocal axes of the conventional cell.", "The remaining notes are on the crystal's structure and ground state.", "The gap in r²SCAN is typically 20 to 30% too narrow, by our tests."], "values": {"r²SCAN_gap_without_the_coupling_eV": 1.15, "r²SCAN_gap_with_the_coupling_eV": 1.14, "valence_top_at": "zone-boundary point k = (0.5, 0.5, 0)", "conduction_bottom_at": "zone-boundary point k = (0.5, 0.5, 0)", "valence_spin_splitting_meV": 0, "valence_spin_splitting_coefficient_α_eV_Å": 0, "conduction_spin_splitting_meV": 0, "conduction_spin_splitting_coefficient_α_eV_Å": 0}, "structure": {"cell": {"a": 10.205, "c": 9.884}, "sites": [["La", "18f", 0.0509, 0.2584, 0.65], ["Cr", "3a", 0, 0, 0], ["O", "18f", 0.0393, 0.2289, 0.4057], ["O", "18f", 0.0405, 0.1695, 0.8962]], "relaxed_in": "r²SCAN", "starting_structure": "a guess, made by putting other elements into a known structure and scaling its cell"}, "ground_state": {"method": "r²SCAN", "program": "dft", "energy_above_hull_meV_per_atom": 136, "magnetic_order": "none"}, "notes_on_the_results": {"notes": ["Without the coupling, the conduction edge at the zone-boundary point k = (0.5, 0.5, 0) has three levels within 147 meV. With it, the second pair of levels there lies 94 meV higher than the first, and the third 156 meV higher. The closest fit to one threefold level has a split-off energy of 44 meV. That doesn't count as a value, since they may be unrelated f levels of La.", "Without the coupling, the valence edge isn't a threefold level that lies clear of the other bands, so it gets no split-off energy."]}, "run_times": {"this_property": ["r²SCAN+SOC single point with band energies (19 atoms, 54 k-points, with a search for the band edges over many further k-points): 22 s on 16 vCPUs (AMD EPYC)."]}}